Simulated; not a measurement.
{"formula": "Sr6FeIr2O12", "space_group": "C2/m", "property": "lattice thermal conductivity", "of": {"temperature_K": 300}, "method": {"name": "the phonons' Boltzmann equation with three-phonon, four-phonon and isotope scattering but none by electrons or spins, and wave-like tunnelling between branches, on forces from r²SCAN+U", "program": "The DFT code, phono3py 4.13 and FourPhonon 1.3, with our own scripts for the force constants", "known_error": "In our test of r²SCAN near 300 K on 44 crystals that are bonded in three dimensions, it lay typically 13% above single crystals' measured values and 50% above polycrystals', and one in ten was off by a factor of 2. None of those was a metal or a magnet, or held hydrogen."}, "notes": ["The crystal is taken as perfectly ordered, and any mixing of its elements on one kind of site, as in a solid solution, would usually lower the conductivity, and greatly if their masses differ widely.", "The conductivity is a mean over directions, for the perfect lattice as it is at 0 K, whether or not that survives to this temperature.", "The force constants were fitted to the forces in 70 randomly displaced supercells, without the long-range forces of Born charges, which need a gap.", "The forces are those of the ferromagnetic state that was calculated, at 0 K. Heat that the spins carry is left out, and so is their scattering of phonons. That scattering would lower the lattice's part, above all where the spins are disordered.", "The strongest bonds set the cubic forces' share, which says little of a loosely held atom.", "The carriers' medians are weighted by the heat that each mode carries, and that of the free path needn't be the product of the other two. These medians follow whichever modes still carry the heat, so more scattering can raise them.", "Branches are counted from the lowest at each wavevector.", "The phonons' mesh has 294 wavevectors, and a listed mode's share of the heat is that of all its equivalent wavevectors together. The modes nearest Γ also stand for the longer waves that the mesh misses, so their shares, and those of the lowest frequencies, depend on the mesh.", "Tunnelling between branches is in the conductivity, and is left out of the shares of the heat and of the medians.", "This cell is nearly made up of copies of a smaller one, whose branches it folds together, so tunnelling's share isn't settled. In our test, on structures that a learned potential relaxed and with its forces, practically pure MgO, Si and AlN in cells of 16 to 64 atoms got 11 to 25% less conductivity than in their own cells, and up to 22% of it counted as tunnelling, against under 1%.", "An element's sites are numbered in the order in which the structure lists them.", "The heat capacity and the diffusivity too are the vibrations' alone.", "The supercells' electrons are smeared by 0.2 eV, which weakens any anomaly that comes from the Fermi surface.", "Wavevectors q are in the reciprocal axes of the conventional cell.", "The values leave out spin–orbit coupling.", "The remaining notes are on the crystal's structure and ground state.", "The magnetic orders were compared without spin–orbit coupling, which is strong on Ir, and can change which is lowest.", "r²SCAN+U can choose the wrong magnetic order, or give one to a crystal that really has none."], "caution": "Some of these results are doubtful; see the notes after them.", "values": {"conductivity_W_per_m_K": 2.8, "conductivity_by_axis_W_per_m_K": {"a": 2.4, "b": 3.2, "c": 2.8}, "principal_conductivities_W_per_m_K": [2.4, 2.8, 3.2], "isotopically_pure_conductivity_W_per_m_K": 2.8, "conductivity_in_100_nm_grains_W_per_m_K": 2.2, "conductivity_by_axis_within_one_100_nm_grain_W_per_m_K": {"a": 1.9, "b": 2.6, "c": 2.0}, "frequency_below_which_heat_is_carried_in_100_nm_grains_cm-1": {"50%": 66, "90%": 210}, "percent_of_heat_by_the_lowest_three_branches_in_100_nm_grains": 66, "lattice_thermal_diffusivity_mm2_per_s": 1.1, "isochoric_heat_capacity_MJ_per_m3_K": 2.51, "heat_carriers": {"median_free_path_nm": 28, "median_speed_km_per_s": 3.0, "median_lifetime_ps": 7.1, "percent_of_heat_capacity_that_carries_half_the_heat": 0.49}, "frequency_below_which_heat_is_carried_cm-1": {"50%": 56, "90%": 166}, "percent_of_heat_by_frequency_cm-1": {"0 to 50": 45, "50 to 100": 36, "100 to 150": 7, "150 to 200": 4, "200 to 250": 1, "250 to 300": 1, "300 to 350": 1, "over 350": 5}, "percent_of_heat_by_branch": {"1": 23, "2": 30, "3": 21, "4": 3, "5": 2, "6": 1, "7 to 63": 20}, "modes_that_carry_the_most_heat": [{"branch": 3, "at": "q = (0, 0, 1/7)", "equivalent_wavevectors": 2, "frequency_cm-1": 45, "speed_km_per_s": 5.8, "lifetime_ps": 19, "percent_of_heat": 4.3}, {"branch": 2, "at": "q = (0, 0, 1/7)", "equivalent_wavevectors": 2, "frequency_cm-1": 23, "speed_km_per_s": 3.0, "lifetime_ps": 55, "percent_of_heat": 3.5}, {"branch": 3, "at": "q = (1/3, 0, −1/7)", "equivalent_wavevectors": 2, "frequency_cm-1": 45, "speed_km_per_s": 5.4, "lifetime_ps": 16, "percent_of_heat": 3.3}, {"branch": 3, "at": "q = (0, 1/7, 0)", "equivalent_wavevectors": 2, "frequency_cm-1": 48, "speed_km_per_s": 5.3, "lifetime_ps": 12, "percent_of_heat": 3.0}, {"branch": 1, "at": "q = (0, 0, 1/7)", "equivalent_wavevectors": 2, "frequency_cm-1": 23, "speed_km_per_s": 3.0, "lifetime_ps": 46, "percent_of_heat": 2.8}, {"branch": 3, "at": "q = (1/3, 1/7, 0)", "equivalent_wavevectors": 4, "frequency_cm-1": 66, "speed_km_per_s": 5.3, "lifetime_ps": 7.2, "percent_of_heat": 2.7}, {"branch": 2, "at": "q = (1/3, 0, 0)", "equivalent_wavevectors": 2, "frequency_cm-1": 27, "speed_km_per_s": 3.5, "lifetime_ps": 30, "percent_of_heat": 2.4}, {"branch": 2, "at": "q = (1/3, 0, −1/7)", "equivalent_wavevectors": 2, "frequency_cm-1": 29, "speed_km_per_s": 3.5, "lifetime_ps": 28, "percent_of_heat": 2.3}], "heat_capacity_weighted_anharmonic_linewidth_percent_of_frequency": 3.6, "cubic_forces_at_classical_thermal_displacements_percent_of_harmonic": 16, "four_phonon_percent_of_heat_carrying_phonons_scattering": 15, "tunnelling_percent_of_conductivity": null}, "structure": {"cell": {"a": 16.605, "b": 5.529, "c": 6.891, "beta": 113.67}, "sites": [["Sr", "4i", 0.1141, 0, 0.7074], ["Sr", "4i", 0.2112, 0, 0.2919], ["Sr", "4i", 0.452, 0, 0.7115], ["Fe", "2a", 0, 0, 0], ["Ir", "4i", 0.3326, 0, 1], ["O", "4e", 0.25, 0.25, 0], ["O", "4i", 0.0538, 0, 0.3226], ["O", "4i", 0.2807, 0, 0.6768], ["O", "4i", 0.3884, 0, 0.3221], ["O", "8j", 0.0846, 0.2533, 0.0006]], "relaxed_in": "r²SCAN+U (U = 2.5 eV on Fe)", "starting_structure": "a guess, made by putting other elements into another crystal's structure, and relaxing or resizing it with learned potentials"}, "ground_state": {"method": "r²SCAN+U", "program": "dft", "energy_above_hull_meV_per_atom": 0, "magnetic_order": "ferromagnetic", "kind_of_order_is_decided_in_this_method": false}, "notes_on_the_results": {"notes": ["The direction of the lowest principal value lies along a.", "In r²SCAN+U the crystal has no gap, or one of under 0.1 eV. Heat that electrons carry, which is most of a good metal's, is left out, and so is their scattering of phonons. In our test, InAs, InSb and black phosphorus, whose calculated gaps are under 0.1 eV, came within 13% of their measured conductivities. Cu, TiC and θ-TaN came within 15% of the lattice's part in published calculations that have that scattering, but W was 4 times as high. Al was about 2 to 3.5 times as high as published even without it. TiN, HfN, TaC and NbC, which were checked for their high values, were 4 to 9 times as high as published lattice parts.", "The conductivity would be 20% higher without four-phonon scattering, and 1% lower in the relaxation-time approximation.", "Our own correction for the longest sound waves, which phono3py's mesh samples poorly, gives 16% of the conductivity.", "The grains' walls are taken to scatter every phonon. The conductivity in grains includes 0.44 W/(m K) of tunnelling, which was calculated again with the walls' scattering added to the modes' widths. The values by axis within one grain include tunnelling.", "Tunnelling isn't calculated again for the mean values without four-phonon scattering and with one isotope of each element, but is held at 0.44 W/(m K).", "By the fitted force constants, the lowest optical mode at Γ is 76 cm⁻¹, with 54% of its kinetic energy on Sr (29% on Sr2 and 23% on Sr1) and 33% on O (11% on O1); and the lowest mode of the waves that double the cell, at the zone-boundary point q = (1, 0, 0), is 46 cm⁻¹, with 84% of its kinetic energy on O (57% on O1 and 25% on O5) and 11% on Ir. A mode can be low because its atoms are heavy, so these shares needn't show which atom is held most loosely. But a separate calculation by frozen waves gave 58 cm⁻¹ for the lowest mode of the waves that double the cell. So at least one of the two calculations is off there, and the conductivity may be too.", "A separate calculation of its harmonic spectrum, by frozen waves, found no imaginary mode at its own wavevectors.", "The remaining notes are on the crystal's structure and ground state.", "The magnetic order is undecided, since the lowest states are too close to rank with confidence.", "The crystal comes out as a metal with its U, which suits insulators: a U favours moments, and an order of charges or orbitals that would open a gap can be missed.", "Spin–orbit coupling takes the ground state's density of states at the Fermi level from 0.07 to 0.20 per eV per atom."]}, "run_times": {"this_property": ["Drawing of randomly displaced supercells: 3 s on 4 vCPUs (AMD EPYC).", "r²SCAN+U single point, 74 runs (spin-polarised): from 45 s (63 atoms, 18 k-points) to 5.5 min (105 atoms, 40 k-points) on 16 vCPUs, summing to 2.5 h.", "phono3py and FourPhonon, phonon Boltzmann transport with three-phonon scattering and randomly sampled four-phonon processes, after a fit of force constants to given forces (21 atoms, 294 three-phonon q-points): 6.8 min on 16 vCPUs (AMD EPYC).", "Together these used 42 vCPU-hours."]}}